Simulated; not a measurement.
{"formula": "InNbO4", "space_group": "P2/c", "property": "relaxed structure and ground state", "method": {"name": "PBE0", "program": "dft", "in_general": "The crystal is relaxed with density functional theory in a plane-wave PAW code, using PBE0, a hybrid functional with a quarter of exact exchange, with spin. DFT starts from a learned potential's guess (PET-MAD or PET-OMat) where that lies near the starting structure, and from the starting structure too where the guess goes far. A few collinear magnetic orders are tried wherever a moment survives, and the relaxation keeps the starting symmetry unless such an order lowers it. All this is at 0 K, for perfectly ordered crystals, without zero-point energy, spin–orbit coupling, a Hubbard U or long-range dispersion forces. Here r²SCAN relaxes each crystal first and searches its magnetic orders. PBE0 then relaxes it again on a coarser k-mesh, and its energy is corrected to the usual mesh by the change that r²SCAN shows between the two. In HSE06, where we tested it, that leaves an error of about 2 meV per atom in an insulator, and up to 20 in a metal. Where both functionals give a crystal no moments and a gap of over 0.15 eV, and r²SCAN shows that the coarser mesh displaces its structure, that is corrected in the same way."}, "values": {"volume_Å3_per_atom": 12.01, "density_g_per_cm3": 6.26, "formation_energy_eV_per_atom": -2.353, "band_gap_eV": 5.63, "least_direct_gap_eV": 5.78, "magnetic_order": "none"}, "structure": {"cell": {"a": 4.844, "b": 5.789, "c": 5.139, "beta": 91.1}, "sites": [["In", "2e", 0, 0.181, 0.25], ["Nb", "2f", 0.5, 0.6772, 0.25], ["O", "4g", 0.2404, 0.121, 0.5995], ["O", "4g", 0.2865, 0.3964, 0.0618]], "relaxed_in": "PBE0", "starting_structure": "a measured one from the Crystallography Open Database", "before_relaxation": {"space_group": "P2/c", "cell": {"a": 4.835, "b": 5.771, "c": 5.144, "beta": 91.13}, "sites": [["In", "2e", 0, 0.1825, 0.25], ["Nb", "2f", 0.5, 0.6779, 0.25], ["O", "4g", 0.24, 0.118, 0.599], ["O", "4g", 0.283, 0.398, 0.062]]}}, "measured": ["Measured at an unlisted temperature: a = 4.835 Å, b = 5.771 Å, c = 5.144 Å and β = 91.13° (Brixner and Chen, Materials Research Bulletin 15, 607, 1980; COD 1524100). The relaxed volume is 0.4% larger. In the measured cell, the relaxed fractional coordinates put every atom within 0.02 Å of its measured place."], "notes_on_the_results": {"notes": ["Relaxed InNbO₄: space group P2/c, 12 atoms in the primitive cell, 12.01 Å³ per atom, 6.26 g/cm³", "Neighbours: In has 6 O (2 at 2.11, 2 at 2.15 and 2 at 2.25 Å) [InO₆ octahedron, angles 78 to 108°]. Nb has 6 O (2 at 1.87, 2 at 1.97 and 2 at 2.15 Å) [NbO₆ octahedron, uneven bonds, angles 74 to 103°]. O1 has 1 Nb at 1.87 Å and 2 In at 2.15 and 2.25 Å. O2 has 2 Nb at 1.97 and 2.15 Å and 1 In at 2.11 Å. The shortest Nb–Nb distance is 3.29 Å, In–In 3.32 Å and In–Nb 3.59 Å.", "Formation energy: −2.353 eV per atom, from tetragonal In (space group I4/mmm), bcc Nb (space group Im-3m) and O₂ molecules.", "Magnetism: no moments.", "r²SCAN had relaxed the crystal to 12.09 Å³ per atom.", "Band gap (PBE0): 5.63 eV, indirect, from a point near k = (0.32, 0, −0.27) to a point near k = (0.16, 0, 0.49). The least direct gap is 5.78 eV, at the zone-boundary point k = (0, 0.5, 0). On this structure r²SCAN's gap is 3.82 eV, and its least direct gap is 3.96 eV. Here k is in the reciprocal axes of the conventional cell."]}, "run_times": {"this_calculation": ["r²SCAN single point, 4 runs (12 atoms): from 3 s (24 k-points) to 11 s (72 k-points, spin-polarised) on 4 vCPUs (AMD EPYC), summing to 30 s.", "r²SCAN relaxation (12 atoms, 72 k-points, 7 steps): 9 s on 4 vCPUs (Intel Xeon 6975P-C).", "PBE0 relaxation (12 atoms, 24 k-points, 7 steps): 23 s on 16 vCPUs (AMD EPYC).", "r²SCAN single point with band energies (12 atoms, 72 k-points, bands at 149 k-points): 6 s on 16 vCPUs (AMD EPYC).", "r²SCAN single point with band energies, 2 runs (12 atoms, 72 k-points): 5 s (bands at 30 k-points) and 6 s (bands at 51 k-points) on 4 vCPUs (AMD EPYC).", "PBE0 single point with band energies (12 atoms, 36 k-points, bands at 7 k-points): 12 s on 16 vCPUs (AMD EPYC).", "Together these used 14 vCPU-minutes."]}}